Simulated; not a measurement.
{"formula": "SrIr2Al2", "space_group": "I4/mmm", "property": "optical response and colour of a metal", "method": {"name": "r²SCAN", "program": "dft", "known_error": "In our tests on 21 metals, its reflectance near 633 nm missed the measured one by 4 percentage points in the median, but by 19 to 28 in copper, TiN and AuAl₂, and in an earlier test by 38 in VN."}, "notes": ["The spectrum is that of independent particles, without local fields or spin–orbit coupling. The free electrons' damping isn't calculated, but taken as 0.1 eV. The transitions between bands are smeared by 0.1 eV, and their lifetimes, which would smooth peaks and dips, are left out.", "A reflectance is a flat surface's at normal incidence, and the colour is that of its mirror reflection in daylight. They and ε are means over polarisations. The film is free-standing and has that mean ε, and the sunlight is AM1.5G. The sphere is far smaller than the wavelength, and a value for a range is a mean over photon energy.", "The lowest plasmon is taken as the first energy at which ε₁ rises through zero with an ε₂ under 2, or under 5 if that zero is sharp. The strongest peak of energy loss can lie far higher. Over 8 eV ε₁ often grazes zero, so the plasmon can be many eV wide, and another zero could have counted. Its energy hasn't been tested against measurement."], "structure": {"cell": {"a": 4.186, "c": 10.863}, "sites": [["Sr", "2a", 0, 0, 0], ["Ir", "4e", 0, 0, 0.3817], ["Al", "4d", 0, 0.5, 0.25]], "relaxed_in": "r²SCAN", "starting_structure": "a calculated one from the Alexandria database"}, "values": {"unscreened_plasma_energy_of_free_electrons_eV": 4.47, "least_unscreened_plasma_energy_over_polarisations_eV": 3.84, "polarisation_of_plasmon_and_onset": "along c", "lowest_plasmon_eV": 15.65, "interband_onset_eV": null, "reflectance_percent": {"450 nm": 58, "550 nm": 60, "633 nm": 57, "650 nm": 55}, "permittivity_at_633_nm": {"ε1": 4.2, "ε2": 27}, "interband_ε2": {"0.5 eV": 76, "0.75 eV": 33, "1 eV": 19, "1.25 eV": 12, "1.5 eV": 14, "2 eV": 27, "3 eV": 14, "5 eV": 6.0}, "colour_CIELAB": {"L*": 81, "a*": -2, "b*": 1, "C*": 2}, "sunlight_absorbed_by_an_opaque_piece_percent": 41, "daylight_through_a_10_nm_film_percent": 19, "width_of_hyperbolic_range_eV": 0.0, "absorption_of_a_small_sphere_in_water_um2_per_um3": {"400 to 700 nm": 14, "700 to 1350 nm": 5.8}, "mean_interband_ε2_from_800_to_2500_nm": 26}, "ground_state": {"method": "r²SCAN", "program": "dft", "energy_above_hull_meV_per_atom": 82, "magnetic_order": "none"}, "notes_on_the_results": {"notes": ["The free electrons' plasma energy is 4.47 eV (3.8 across c and 5.5 along c). The plasmon is given for light polarised along c, where the crystal conducts best. That polarisation's ε₁ first rises through zero at 6.17 eV, but with an ε₂ of 2.6 that is too damped to count as a plasmon. With such a loss a zero counts only if its width is under a fifth of its energy, and this one's width is 1.90 eV. The lowest zero that is sharp, or has little loss, is the plasmon at 15.65 eV.", "Up to 8 eV, the mean ε₂ of the transitions between bands has a local peak of 27 at 2.0 eV. For light polarised along c, the ε₂ of the transitions between bands is already over 1 at 0.3 eV, the lowest energy that is looked at, so no onset is given. A clear window, in which it stays under 1 just above the plasmon, is looked for only where the plasmon lies under 5 eV.", "At 633 nm, by axis, ε is 7.4 + 27i across c and −2.1 + 27i along c. Depending on the polarisation, it reflects 55% across c and 60% along c, a contrast of 4 points by the unrounded values.", "The absorption of a small sphere of it in water has no strong, clear peak between 0.5 and 5 eV, but rises to 78 μm² per μm³ by 5 eV. The sphere's plasmon needs ε₁ near −3.5 and a small ε₂.", "From 1.16 eV to 2.26 eV, ε₁ is negative for one polarisation and positive for another, and that is the widest of several such stretches. But to count as hyperbolic it has to be larger in size than ε₂ in both, and no such range is 0.05 eV wide. Within that stretch it comes nearest at 1.37 eV, where ε is 8.6 + 10i across c and −13 + 16i along c."]}, "run_times": {"this_property": ["r²SCAN single point with independent-particle optics (5 atoms, 800 k-points, 400-point k-mesh for the optics, 71 bands, k·p interpolation between the k-points): 31 s on 4 vCPUs (AMD EPYC)."]}}